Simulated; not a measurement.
{"series": "Core levels after adsorption of H2O2 on hydroxylated HfO₂", "what_changes": "its form and face", "about": "These values are gathered from the members' own records, and the series may have further members that aren't given here. A pair of members is compared in the methods that have both. The methods disagree on it if two put it in opposite orders, each by more than any stated margin, and it's otherwise too close to tell if one is within that margin. Signs are counted likewise. A percentage is null where the mean size is within the margin. Agreement between methods doesn't show that they're right.", "quantities": [{"quantity": "O 1s binding energy from the clean face's vacuum level, in eV", "methods_and_checks": ["Plane-wave PAW DFT in VASP 6.6.1, as the difference of total energies with and without a core hole, corrected on a surface for the hole's periodic images. Each functional takes the same structure, which r²SCAN+rVV10 in our DFT code relaxed, mostly from a learned potential's proposal. Each element's binding energies are tied to one measured line, so the functionals' agreement on their size shows little, and it's their changes between members that test them. The runs have a frozen core, and on our test molecules r²SCAN's 2p shifts of Al, Si, P and S were on average 6 to 7% larger than all-electron PySCF's, by up to 0.6 eV, and some metals' were off by as large a share or more. A small shift whose initial- and final-state parts nearly cancel can be off by a larger one. A member with unlike atoms of an element gives the sort that its note names. Unless the quantity names an element, that atom can be of another element from one member to the next, as the one that binds comes first. Outside metals each face has its own zero, its vacuum level, so a change of binding energy between faces includes that of their potentials, and spectra wouldn't show it as it stands. Members can differ in their site and coverage, and their own records have the known errors."], "members": [{"member": "hydroxylated monoclinic HfO₂(-111), with 2.3 terminal OH and 2.3 bridging OH per nm²", "note": "1s of O in H2O2, bonded to H and O, and to Hf of the surface; its own record has a doubt; its sort is unchecked against measurements. Its energy was slow to settle, probably as electrons drifted into a level that the hole pulls down, so every functional's value may include some or all of that transfer.", "r²SCAN": 538.74, "HSE06": 538.83, "PBEsol": 538.73}, {"member": "hydroxylated monoclinic HfO₂(001), with 7.6 bridging OH per nm²", "note": "1s of O in H2O2, bonded to H and O, and to Hf of the surface; its own record has a doubt; its sort is unchecked against measurements. Its energy was slow to settle, probably as electrons drifted into a level that the hole pulls down, so every functional's value may include some or all of that transfer.", "HSE06": 540.1, "PBEsol": 539.91}, {"member": "amorphous HfO₂ with 6.7 OH per nm²", "note": "1s of O in H2O2, bonded to H and O, and to Hf of the surface; its own record has a doubt; its sort is unchecked against measurements. Its energy was slow to settle, probably as electrons drifted into a level that the hole pulls down, so every functional's value may include some or all of that transfer.", "r²SCAN": 538.24, "HSE06": 538.33, "PBEsol": 538.23}]}, {"quantity": "shift from free H2O2's O bonded to H and O, in eV", "methods_and_checks": ["Plane-wave PAW DFT in VASP 6.6.1, as the difference of total energies with and without a core hole, corrected on a surface for the hole's periodic images. Each functional takes the same structure, which r²SCAN+rVV10 in our DFT code relaxed, mostly from a learned potential's proposal. Each element's binding energies are tied to one measured line, so the functionals' agreement on their size shows little, and it's their changes between members that test them. The runs have a frozen core, and on our test molecules r²SCAN's 2p shifts of Al, Si, P and S were on average 6 to 7% larger than all-electron PySCF's, by up to 0.6 eV, and some metals' were off by as large a share or more. A small shift whose initial- and final-state parts nearly cancel can be off by a larger one. A member with unlike atoms of an element gives the sort that its note names. Unless the quantity names an element, that atom can be of another element from one member to the next, as the one that binds comes first. Outside metals each face has its own zero, its vacuum level, so a change of binding energy between faces includes that of their potentials, and spectra wouldn't show it as it stands. Members can differ in their site and coverage, and their own records have the known errors."], "members": [{"member": "hydroxylated monoclinic HfO₂(-111), with 2.3 terminal OH and 2.3 bridging OH per nm²", "note": "1s of O in H2O2, bonded to H and O, and to Hf of the surface; counted from free H2O2's O bonded to H and O; its own record has a doubt; its sort is unchecked against measurements. Its energy was slow to settle, probably as electrons drifted into a level that the hole pulls down, so every functional's value may include some or all of that transfer.", "r²SCAN": -2.14, "HSE06": -2.06, "PBEsol": -2.24}, {"member": "hydroxylated monoclinic HfO₂(001), with 7.6 bridging OH per nm²", "note": "1s of O in H2O2, bonded to H and O, and to Hf of the surface; counted from free H2O2's O bonded to H and O; its own record has a doubt; its sort is unchecked against measurements. Its energy was slow to settle, probably as electrons drifted into a level that the hole pulls down, so every functional's value may include some or all of that transfer.", "HSE06": -0.79, "PBEsol": -1.06}, {"member": "amorphous HfO₂ with 6.7 OH per nm²", "note": "1s of O in H2O2, bonded to H and O, and to Hf of the surface; counted from free H2O2's O bonded to H and O; its own record has a doubt; its sort is unchecked against measurements. Its energy was slow to settle, probably as electrons drifted into a level that the hole pulls down, so every functional's value may include some or all of that transfer.", "r²SCAN": -2.64, "HSE06": -2.56, "PBEsol": -2.74}]}, {"quantity": "shift from the substrate's own line, of a surface atom that the species has changed, in eV", "methods_and_checks": ["Plane-wave PAW DFT in VASP 6.6.1, as the difference of total energies with and without a core hole, corrected on a surface for the hole's periodic images. Each functional takes the same structure, which r²SCAN+rVV10 in our DFT code relaxed, mostly from a learned potential's proposal. Each element's binding energies are tied to one measured line, so the functionals' agreement on their size shows little, and it's their changes between members that test them. The runs have a frozen core, and on our test molecules r²SCAN's 2p shifts of Al, Si, P and S were on average 6 to 7% larger than all-electron PySCF's, by up to 0.6 eV, and some metals' were off by as large a share or more. A small shift whose initial- and final-state parts nearly cancel can be off by a larger one. A member with unlike atoms of an element gives the sort that its note names. Unless the quantity names an element, that atom can be of another element from one member to the next, as the one that binds comes first. Outside metals each face has its own zero, its vacuum level, so a change of binding energy between faces includes that of their potentials, and spectra wouldn't show it as it stands. Members can differ in their site and coverage, and their own records have the known errors."], "members": [{"member": "hydroxylated monoclinic HfO₂(-111), with 2.3 terminal OH and 2.3 bridging OH per nm²", "note": "4f7/2 of surface Hf bonded to 6 O, and to O of the species; its sort is unchecked against measurements", "r²SCAN": 0.11, "HSE06": 0.13, "PBEsol": 0.1}, {"member": "hydroxylated monoclinic HfO₂(001), with 7.6 bridging OH per nm²", "note": "4f7/2 of surface Hf bonded to 6 O, and to O of the species; its sort is unchecked against measurements", "r²SCAN": 0.0, "HSE06": 0.01, "PBEsol": 0.01}, {"member": "amorphous HfO₂ with 6.7 OH per nm²", "note": "4f7/2 of surface Hf bonded to 6 O, and to O of the species; its sort is unchecked against measurements", "r²SCAN": 0.36, "HSE06": 0.4, "PBEsol": 0.33}], "agreement": {"margin": 0.1, "all methods": {"on_each_member's_sign": {"agree": 1, "disagree": 0, "too_close_to_tell": 2}, "on_each_pair's_order": {"agree": 2, "disagree": 0, "too_close_to_tell": 1}}, "HSE06 against r²SCAN": {"on_each_member's_sign": {"agree": 2, "disagree": 0, "too_close_to_tell": 1}, "on_each_pair's_order": {"agree": 3, "disagree": 0}, "mean_difference": 0.0233, "mean_absolute_difference_as_percent_of_the_mean_size": 14.9, "mean_absolute_difference_in_changes_between_members_as_percent_of_their_mean_size": 8.3}, "PBEsol against r²SCAN": {"on_each_member's_sign": {"agree": 1, "disagree": 0, "too_close_to_tell": 2}, "on_each_pair's_order": {"agree": 2, "disagree": 0, "too_close_to_tell": 1}, "mean_difference": -0.01, "mean_absolute_difference_as_percent_of_the_mean_size": 10.6, "mean_absolute_difference_in_changes_between_members_as_percent_of_their_mean_size": 11.1}}}]}